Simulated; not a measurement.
{"formula": "Na3AgO2", "space_group": "Ibam", "property": "point defect", "of": {"defect": "interstitial H"}, "method": {"name": "r²SCAN supercell at one k-point, searched from several starting structures in PBEsol, corrected for its size, and set against HSE06's band edges", "program": "VASP 6.6.1, with our DFT code for the band edges and the permittivity, and pydefect 0.10.1 for the correction"}, "notes": ["Charges from +1 to −1 were calculated, in a supercell of 60 atoms whose images lie 10.2 Å apart. There, at one mean-value k-point, away from Γ, VASP relaxed eleven defect structures with PBEsol, and then, with r²SCAN, the best at each charge that the defect held. A relaxation stops, often at its first step in the second functional, once it is predicted to gain under 4 meV more in the first or 8 meV in the second, and that gain is counted. One that runs out of steps may have up to 50 meV left. The size correction (after Kumagai and Oba) uses a static permittivity of 6.8 to 7.1 by axis.", "H₂ and O₂ are taken as no richer than at 1000 K and 1 bar, and all else is at 0 K. Steam and hydrogen's other gaseous compounds are counted only as solids at 0 K, so in a crystal that hydrogen reduces easily the true formation energy is higher.", "Only its likeliest places were calculated, so a lower one may have been missed. Only the nearest neighbours are listed, so longer bonds may be left out.", "The remaining notes are on the crystal's structure and ground state.", "r²SCAN puts Cu's and Ag's filled d levels too high, so such a compound's gap is typically 0.8 to 1.5 eV too narrow, and can close."], "caution": "The crystal's structure or ground state is in some doubt; see the notes after the results.", "structure": {"cell": {"a": 5.432, "b": 10.843, "c": 5.882}, "sites": [["Na", "4a", 0, 0, 0.25], ["Na", "8g", 0, 0.2604, 0.25], ["Ag", "4d", 0.5, 0, 0], ["O", "8j", 0.2258, 0.1353, 0]], "relaxed_in": "r²SCAN", "starting_structure": "a measured one from the Crystallography Open Database"}, "values": {"host_band_gap_eV": 2.28, "stable_charges": [1, 0, -1], "transition_levels": [{"charges": "+1/0", "above_valence_band_eV": 1.44, "below_conduction_band_eV": 0.84}, {"charges": "0/-1", "above_valence_band_eV": 1.99, "below_conduction_band_eV": 0.28}], "formation_energy_with_fermi_level_at_valence_band_top_eV": {"+1": 0.62, "0": 2.06, "-1": 4.05}, "formation_energy_with_fermi_level_in_mid_gap_eV": 1.76, "growth_for_these_energies": {"favours_the_defect": "most", "chemical_potentials_from_elements_at_0_K_eV": {"H": -1.42}, "in_equilibrium_with": ["elemental Ag", "solid Na₂O from the Materials Project", "solid NaOH from the Materials Project"]}, "unpaired_electrons": {"+1": 0, "0": 1, "-1": 0}, "capture_of_a_carrier": {"charge_before": 0, "captures": "hole", "zero_phonon_line_eV": 1.44, "relaxation_energy_eV": 0.82, "mean_phonon_energy_meV": 52, "huang_rhys_factor": 15.7, "classical_barrier_to_nonradiative_capture_eV": 0.12, "emission_peak_if_radiative_eV": 0.62, "emission_width_at_300_K_eV": 0.56}}, "ground_state": {"method": "r²SCAN", "program": "our DFT code", "energy_above_hull_meV_per_atom": 0, "magnetic_order": "none"}, "notes_on_the_results": {"notes": ["Aligned by the mean electrostatic potential, HSE06's valence-band top lies 0.53 eV below r²SCAN's, and its conduction-band bottom 0.20 eV above r²SCAN's, whose gap is 1.55 eV with the supercell's settings. Unless it is said below, a deep level stays put while those edges move, so its depth changes by that edge's shift.", "At a charge of +1, it has 1 O at 0.98 Å. At a charge of 0, with one unpaired electron and 55% of the atoms' spin on one Ag and two O, it has 1 O at 1.00 Å. At a charge of −1, it has 1 O at 1.01 Å.", "From H₂ gas at 1000 K and 1 bar, whatever else that would form, H⁺ costs −0.09 eV with the Fermi level at the valence-band top.", "At a charge of 0 the defect can capture a hole from the valence-band top, which frees 1.44 eV. The atoms then move, by 4.6 amu^½ Å in mass-weighted distance, and give 0.82 eV to phonons, so the emission peaks at 0.62 eV. Of that relaxation, 0.19 eV is the correction for the cell's size, mostly for the ions' polarisation beyond it. The motion and its forces are only those within the cell. By the forces that set off that motion, the phonons' mean energy is 52 meV, and so the Huang–Rhys factor is 16. That makes the band 0.49 eV wide at half its height in the cold, and 0.56 eV at 300 K. The two states' parabolas cross 0.12 eV up, which is the classical barrier to capture without light. Any error in HSE06's gap passes into these energies. Stiff modes rule the phonons' mean energy, so the Huang–Rhys factor is a lower bound. In our tests in GaN, this method's emission peaks were 0.15 to 0.9 eV too low.", "In r²SCAN the lowest state at a charge of −1 came from the proton's own structure, and lies 0.13 eV below the best from the other starting structures. From +1 to that state the H stays bonded to O, and one Ag–O bond lengthens from 2.23 to 3.02 Å.", "H is bonded at −1 as it is at +1, so it isn't a hydride there, and the two electrons are on the host.", "The remaining notes are on the crystal's structure and ground state.", "Learned potentials relaxed some other structures of this formula and put them higher, and DFT didn't calculate them, so one may still be lower."], "on_the_method": {"known_error": "This sort of defect wasn't checked systematically, but donors' levels deeper than 0.1 eV were 0.4 eV from measured ones on average, and anion vacancies' 0.6 eV; formation energies were 0.5 eV off for Schottky and Frenkel pairs, nearly all in halides, and a like calculation of neutral oxygen vacancies was 0.8 eV off."}}, "run_times": {"this_property": ["Our DFT code, r²SCAN single point (12 atoms, 72 k-points): 8 s on 4 vCPUs (AMD EPYC).", "Our DFT code, HSE06 single point with band energies (12 atoms, 75 k-points, bands at 1 k-point): 37 s on 16 vCPUs (AMD EPYC).", "Our DFT code, r²SCAN single point with band energies (12 atoms, 135 k-points, bands at 4 k-points): 12 s on 4 vCPUs (AMD EPYC).", "Our DFT code, r²SCAN DFPT Γ-point phonons, permittivity and Born charges with their ground state (12 atoms, 96 k-points, further k-points of its own for the field's response): 38 s on 16 vCPUs (AMD EPYC).", "pydefect, finite-size charge corrections, 14 runs: 2 to 3 s each on 4 vCPUs, summing to 29 s.", "Its runs, timed or not, include those on the perfect crystal, and any on an element, but not those behind its hull of competing phases."]}}